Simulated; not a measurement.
{"formula": "Sr2CaPd4Sb3", "space_group": "P-4m2", "property": "plasma frequency and Fermi velocity", "method": {"name": "r²SCAN", "program": "The DFT code and BoltzTraP2 26.3.1", "known_error": "In our tests on 28 metals, its plasma frequencies missed the measured ones by 13% in the median and were mostly too high, most of all in the magnets Fe and FeSn, at 1.7 and 2.6 times the measured."}, "notes": ["BoltzTraP2 interpolated the bands from 228 irreducible k-points. The sums over the Fermi surface are at 300 K, without spin–orbit coupling. The plasma frequency is Drude's, unscreened. All electrons are taken to have one mean free path λ, which isn't calculated. Correlations that make electrons heavier are left out."], "structure": {"cell": {"a": 4.623, "c": 11.198}, "sites": [["Sr", "2g", 0, 0.5, 0.2736], ["Ca", "1a", 0, 0, 0], ["Pd", "1c", 0.5, 0.5, 0.5], ["Pd", "1d", 0, 0, 0.5], ["Pd", "2g", 0, 0.5, 0.8572], ["Sb", "1b", 0.5, 0.5, 0], ["Sb", "2g", 0, 0.5, 0.6243]], "relaxed_in": "r²SCAN", "starting_structure": "a calculated one from the Alexandria database"}, "values": {"plasma_frequency_eV": 3.34, "rms_fermi_velocity_1e5_m_per_s": 4.82, "resistivity_times_mean_free_path_1e-16_ohm_m2": 22.0, "lowest_plasma_frequency_eV": 2.93, "highest_plasma_frequency_eV": 3.53, "resistivity_times_mean_free_path_along_best_axis_1e-16_ohm_m2": 18.4, "resistivity_times_mean_free_path_along_worst_axis_1e-16_ohm_m2": 36.6}, "ground_state": {"method": "r²SCAN", "program": "dft", "energy_above_hull_meV_per_atom": 47, "magnetic_order": "none"}, "notes_on_the_results": {"notes": ["The plasma frequency is 3.53 eV in the ab plane and 2.93 along c, with a root mean square of 3.34. On their own k-mesh, these sums have 0.44 states per eV and atom at the Fermi level.", "The resistivity times λ is 18.4 × 10⁻¹⁶ Ω m² in the ab plane and 36.6 along c, with a harmonic mean of 22.0."]}, "run_times": {"this_property": ["r²SCAN single point with band energies (10 atoms, 196 k-points, bands at 40 k-points): 32 s on 4 vCPUs (AMD EPYC).", "r²SCAN single point with band energies, 4 runs (10 atoms, 196 k-points): from 16 s (bands at 92 k-points) to 41 s (bands at 320 k-points) on 16 vCPUs (AMD EPYC), summing to 1.9 min.", "BoltzTraP2, band interpolation and Boltzmann transport, 3 runs (10 atoms, 6 bands): from 4 s (92 irreducible k-points) to 5 s (40 irreducible k-points) on 4 vCPUs (AMD EPYC), summing to 13 s.", "Together these used 34 vCPU-minutes."]}}